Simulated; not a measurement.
{"formula": "Rb2NaCeBr6", "space_group": "P2_1/c", "property": "refractive index and optical absorption", "method": {"name": "r²SCAN+U by independent particles, moved to HSE06's gap, without excitons, local fields, phonons or spin–orbit coupling", "program": "dft", "known_error": "We have no test on magnets, and in our tests on 54 other crystals with direct gaps over 1.2 eV, it missed the refractive index measured below the gap by 3% on average."}, "notes": ["Spin–orbit coupling, which is left out, splits a partly filled f shell, and may change the gap and this spectrum markedly.", "The onsets share the error of HSE06's gap. We have no test on such magnets, and in our tests on 44 magnetic insulators of 3d metals HSE06 missed the measured gap by 0.7 eV on average.", "Coordinates of k are in the reciprocal axes of the conventional cell.", "The remaining notes are on the crystal's structure and ground state.", "In our tests on UO₂, CeO₂ and CeF₃, the gap in r²SCAN+U was about 1 to 3 eV too narrow (against the measured gaps in Chen and Kaltsoyannis, J. Phys. Chem. C 126, 11426, 2022; Lukens et al., Chemical Science, 2023; and Itoh et al., Journal of Luminescence, 2009).", "r²SCAN+U can choose the wrong magnetic order, or give one to a crystal that really has none."], "caution": "Some of these results are doubtful; see the notes after them.", "structure": {"cell": {"a": 7.828, "b": 8.238, "c": 13.672, "beta": 124.34}, "sites": [["Rb", "4e", 0.2254, 0.0718, 0.7489], ["Na", "2a", 0, 0, 0], ["Ce", "2d", 0.5, 0, 0.5], ["Br", "4e", 0.1515, 0.1965, 0.4538], ["Br", "4e", 0.2612, 0.7035, 0.4542], ["Br", "4e", 0.3416, 0.0203, 0.2502]], "relaxed_in": "r²SCAN+U (U = 1 eV on Ce)", "starting_structure": "a calculated one from the Alexandria database"}, "values": {"refractive_index_at_long_wavelengths": 1.62, "electronic_permittivity": 2.61, "refractive_index_at_589_nm": 1.63, "birefringence_at_long_wavelengths": 0.004, "birefringence_at_589_nm": 0.004, "abbe_number": 51, "onset_of_direct_absorption_at_1_per_μm_eV": 6.25, "onset_above_band_gap_eV": 1.42, "onset_of_direct_absorption_at_10_per_μm_eV": 6.43, "direct_absorption_at_589_nm_per_μm": 0, "efficiency_of_an_ideal_solar_cell_0.5_μm_thick_by_direct_absorption_percent": 0.0}, "ground_state": {"method": "r²SCAN+U", "program": "dft", "energy_above_hull_meV_per_atom": 15, "magnetic_order": "ferromagnetic", "kind_of_order_is_decided_in_this_method": false}, "notes_on_the_results": {"notes": ["Every transition is moved up by 2.69 eV, which makes the least direct gap 4.83 eV, as in HSE06. That is also its band gap.", "The transition across r²SCAN+U's least direct gap, at the zone-boundary point k = (0, 0.5, 0.5), is forbidden or nearly so: its Kane energy 2|p|²/m is under 0.01 eV. No transition at that point up to 3.0 eV higher has a mean Kane energy of 1 eV.", "Direct absorption that is under 1 per μm, but can still matter in a thick piece, begins at the least direct gap of 4.83 eV.", "The polarisations' onsets lie close together: their spread, from where one reaches 1 per μm to where all do, is 0.03 eV.", "Up to 12 eV, the mean ε₂, smoothed by 0.1 eV, has peaks of 0.40 at 6.5 eV, 0.74 at 7.4 eV, 4.2 at 8.3 eV and 4.8 at 10.8 eV.", "The shift exceeds the gap that it corrects, so the strength of the absorption near the edge is uncertain. Where that absorption is strong, the index is uncertain too, even at long wavelengths. In a magnet one shift for all transitions is crude, and those within an ion's own shell, which colour many such crystals, are missing. r²SCAN+U misplaces the f levels of Ce, so the transitions from or to them are unreliable.", "The remaining notes are on the crystal's structure and ground state.", "The magnetic order is undecided, since the lowest states are too close to rank with confidence. The spins lie 7.8 Å or more apart and hardly couple, so they would be paramagnetic at all but the lowest temperatures."]}, "run_times": {"this_property": ["HSE06 single point with band energies (20 atoms, 12 k-points, bands at 7 k-points, spin-polarised): 12 min on 32 vCPUs (Intel Xeon).", "r²SCAN+U single point with independent-particle optics, 2 runs (20 atoms, 60 k-points, spin-polarised): 2.2 min (1 k-point for the optics, 66 empty bands) and 47 min (147 empty bands, k·p interpolation between the k-points) on 16 vCPUs (Intel Xeon).", "Together these used 20 vCPU-hours."]}}